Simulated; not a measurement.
{"formula": "CsCo2PdCl8", "space_group": "R-3", "property": "effective masses", "method": {"name": "r²SCAN+U+rVV10 without spin–orbit coupling or phonons, as the bare bands' conductivity masses, averaged over each edge's carriers at 300 K", "program": "The DFT code and BoltzTraP2 26.3.1"}, "notes": ["A carrier's mass is the harmonic mean over directions.", "The distance to the next band is the least at one k-point, among the states within 0.1 eV of the edge.", "The masses are averaged over magnetic domains.", "A density-of-states mass is that of one band with both spins which would hold as many carriers.", "The moments are held in their order, which a real crystal may have lost at 300 K. Another order, even of nearly the same energy, can halve or double a heavy mass.", "These masses can depend strongly on the U, and with the same U two codes differed by a quarter in one of our tests. Real carriers in such a crystal may hop as small polarons, which are left out.", "Coordinates of k are in the reciprocal axes of the conventional cell.", "The remaining notes are on the crystal's structure and ground state.", "r²SCAN+U+rVV10 can choose the wrong magnetic order, or give one to a crystal that really has none."], "caution": "Some of these results are doubtful; see the notes after them.", "values": {"electron_mass_mₑ": 9.9, "electron_masses_by_direction_mₑ": {"in the ab plane": 8.2, "along c": 17}, "electron_density_of_states_mass_mₑ": 4.7, "effective_density_of_conduction_states_at_300_K_per_cm3": 2.6e+20, "conduction_bottom_at": "zone-boundary point k = (0, 0.5, 1)", "distance_to_the_next_conduction_band_of_its_spin_eV": 2.21, "distance_to_the_conduction_bottom_of_the_other_spin_eV": 0.34, "hole_mass_mₑ": 2.9, "hole_masses_by_direction_mₑ": {"in the ab plane": 2.9, "along c": 3.0}, "hole_density_of_states_mass_mₑ": 1.8, "effective_density_of_valence_states_at_300_K_per_cm3": 6e+19, "valence_top_at": "zone-boundary point k = (0, 0, 1.5)", "distance_to_the_next_valence_band_of_its_spin_eV": 0.36, "distance_to_the_valence_top_of_the_other_spin_eV": 0.58}, "structure": {"cell": {"a": 6.195, "c": 27.202}, "sites": [["Cs", "3a", 0, 0, 0], ["Co", "6c", 0, 0, 0.2409], ["Pd", "3b", 0, 0, 0.5], ["Cl", "6c", 0, 0, 0.322], ["Cl", "18f", -0.0202, 0.3078, 0.4484]], "relaxed_in": "r²SCAN+U+rVV10 (U = 2.3 eV on Co)", "starting_structure": "a calculated one from the Alexandria database"}, "ground_state": {"method": "r²SCAN+U+rVV10", "program": "dft", "energy_above_hull_meV_per_atom": 88, "magnetic_order": "ferrimagnetic", "kind_of_order_is_decided_in_this_method": false}, "notes_on_the_results": {"notes": ["The gap of these bands, 0.40 eV, is well under HSE06's, 1.29, but HSE06 can overstate the gaps of such compounds, so either may be the nearer.", "The real crystal may be a metal, without these band edges.", "The remaining notes are on the crystal's structure and ground state.", "The magnetic order is undecided, since the states that were compared may fill their orbitals differently.", "A distortion to a lower symmetry strains the crystal by up to 3.0% and shifts atoms by up to 0.07 Å, which is averaged out in the structure that is given.", "The crystal has moments on Pd, which has no U, and in our tests on such compounds the gap in r²SCAN+U+rVV10 was typically a third of HSE06's."], "on_the_method": {"known_error": "We have no test on magnets or on bands as narrow as its electrons', whose masses depend strongly on the functional and the U, and whose real carriers often hop as small polarons."}}, "run_times": {"this_property": ["r²SCAN+U+rVV10 single point with band energies, 5 runs (12 atoms, 140 k-points, spin-polarised): from 38 s (bands at 20 k-points) to 2.8 min (bands at 320 k-points) on 16 vCPUs (Intel Xeon), summing to 6.3 min.", "BoltzTraP2, band interpolation and Boltzmann transport (12 atoms, 5 bands, 383 irreducible k-points): 9 s on 4 vCPUs (AMD EPYC).", "Together these used 1.7 vCPU-hours."]}}